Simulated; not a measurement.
{"formula": "CaVO3", "space_group": "C2/m", "property": "surface energy and work function", "of": {"face": "(0 2 1)", "termination": "2 O, with O at 0.93 Å beneath it as cut"}, "method": {"name": "r²SCAN on a slab", "program": "dft", "known_error": "In our r²SCAN tests on four faces of Fe and Ni, work functions were 0.25 to 1.0 eV too low, and Fe's mean surface energy matched measurement; other magnets' are untested."}, "notes": ["The slab was started in the crystal's magnetic order, and no other was tried at the face.", "The surface stress is rough: in our test on one face of a metal, it went from 0.8 to 1.9 N/m with the mesh and the thickness.", "The moments are sizes, for each element's outermost atoms, however deep those lie. Each is within a sphere whose radius is about 0.4 of its atom's shortest bond, so a change in that bond at the face changes the value by that alone.", "The cut breaks 24.9 Ca–O (2.44 to 2.90 Å) and 10.0 V–O (1.92 Å) bonds per nm², for the two new faces together.", "The slab's atoms weren't shaken in DFT, so any distortion that orders the orbitals at the face may have been missed. In our tests with a U on six faces whose ions have a choice of orbitals, shaking lowered two surface energies, by 12 and 23%.", "The slab is bare and stoichiometric. A learned potential (PET-OMat) chose its cut and starting positions, from which r²SCAN relaxed it. A reconstruction may have been missed, and no other thickness was tried.", "The remaining notes are on the crystal's structure and ground state.", "Without a U, r²SCAN can turn an insulating oxide or halide with moments into a metal.", "r²SCAN can give a metal moments that are too large, or that the real one lacks, and can choose the wrong order."], "caution": "Some of these results are doubtful; see the notes after them.", "structure": {"cell": {"a": 7.541, "b": 7.474, "c": 5.333, "beta": 134.71}, "sites": [["Ca", "4i", 0.2419, 0, 0.4929], ["V", "4e", 0.25, 0.25, 0], ["O", "4g", 0, 0.21, 0], ["O", "4h", 0, 0.214, 0.5], ["O", "4i", 0.3212, 0, 0.0666]], "relaxed_in": "r²SCAN", "starting_structure": "a calculated one from the Alexandria database", "slab": {"atoms": 40, "thickness_A": 10.7, "surface_cell": {"a": 5.32, "b": 7.54, "gamma": 89.9}}}, "values": {"surface_energy_J_per_m2": 1.05, "work_function_eV": 4.05, "tensile_surface_stress_averaged_over_directions_N_per_m": -1.7, "outer_atoms_move_out_from_slab_middle_A": {"O": -0.16}, "moment_within_spheres_of_topmost_atoms_μB": {"V": 0.51}, "their_moment_within_spheres_in_the_crystal_μB": {"V": 0.81}}, "ground_state": {"method": "r²SCAN", "program": "dft", "energy_above_hull_meV_per_atom": 7, "magnetic_order": "ferromagnetic"}, "notes_on_the_results": {"notes": ["In r²SCAN+U (U = 1 eV on V) the crystal has a gap of 0.21 eV. Here it's relaxed and cut without the U, which our slabs keep only for closed shells, or for magnets with a clear gap. The slab's d or f electrons may still have settled in other orbitals than the crystal's, which isn't checked directly.", "The remaining notes are on the crystal's structure and ground state.", "The crystal's structure is within 0.1 Å of space group Imma.", "The crystal's relaxation began in space group P-1 with 10 atoms in the primitive cell, and ended within 0.03 Å of the higher symmetry of space group C2/m.", "The crystal lies 7 meV per atom above another structure of this formula, one from the Materials Project in space group Pnma."]}, "run_times": {"this_property": ["The learned potential PET-OMat, first guess at the structure, which DFT may not use (10 atoms): 8 s on 4 vCPUs (AMD EPYC).", "The learned potential PET-OMat, screening and relaxations of candidate slabs, 3 runs (at most 96 atoms): from 3.1 min (1 face) to 4.5 min (12 faces) on 16 vCPUs (AMD EPYC), summing to 12 min.", "r²SCAN relaxation in a fixed cell, 6 runs (spin-polarised, cell with vacuum): from 2.6 min (30 atoms, 49 k-points, 9 steps) to 7.8 min (60 atoms, 28 k-points, 13 steps) on 16 vCPUs (AMD EPYC), summing to 33 min.", "r²SCAN single point, 11 runs (spin-polarised): from 64 s (10 atoms, 1,815 k-points) to 8.3 min (60 atoms, 66 k-points, cell with vacuum) on 16 vCPUs (AMD EPYC), summing to 41 min.", "Together these used 23 vCPU-hours.", "These runs were for 6 cuts of its faces together."]}}